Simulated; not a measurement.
{"title": "Diffusion of Ir through WSi₂, by Si vacancies", "series": ["Guests in WSi₂, on the Si site", "Ir in silicides, on a non-metal's site"], "method": "Plane-wave PAW DFT in our DFT code, in a neutral periodic cell of the ideal crystal, of fixed size, at 0 K, with no zero-point energy or spin–orbit coupling. The learned potential PET-OMat-S 1.0 proposed starting structures, and gives none of the values. r²SCAN relaxed them with quicker settings: a 2×2×2 k-mesh, a smearing of 0.2 eV, coarser grids, larger cores for a host's late metals, and plane waves that fade out around 390 eV. r²SCAN's energies are single points at those structures, on a 5×5×5 mesh (interpolated from a coarser one) with that cutoff at 570 eV and a search for lower electronic and magnetic states, and are extrapolated from a smearing of 0.1 eV to none. PBEsol, RPBE and optB86b-vdW gave single points on the coarse mesh, with spin only where r²SCAN has moments and with those structures stretched to each one's own lattice, and take r²SCAN's correction for the mesh.", "search": "The potential found 20 forms and tried 73 paths between them. r²SCAN then made 17 relaxations, screened the saddles that could matter by single points, and made 7 climbing-image elastic bands, from bent starts. No saddle's vibrations were calculated. The search allows one vacancy, within 4.7 Å of the guest, and at most one host atom on a wrong site, so it leaves out clusters of vacancies. This is diffusion through the perfect lattice, while in a real film grain boundaries are often much faster.", "definitions": "The migration barrier is the highest saddle of the lowest path found on which the guest can travel without end, over the defect's lowest form. The pair has to travel as a whole, so the vacancy must also get round the guest, or leave it and come back. A binding energy is positive where the two attract. The activation energies are the highest saddle over the lone guest on its site, with and without the cost of making the vacancy, and hold at low temperature while few guests are paired. But where a vacancy costs less than the binding energy, most guests on these sites are paired in equilibrium, so the one with equilibrium vacancies counts from the pair, and equals the migration barrier. Clusters aren't allowed for. A guest that prefers another sort of site has to pay that difference too. A removed host atom goes to a reservoir at either of two limits. Each is where the host meets that pure element (body-centred cubic W; diamond-cubic Si) or, if that comes first, where the other element's vacancies cost nothing. Each method has its own limits, which are named as in r²SCAN. These are outer bounds, which ignore antisites, the host's other compounds and any that the guest would form. A relaxation volume is by how much the defect would swell the crystal at a fixed shape (which the bulk modulus also assumes), and directions are on the conventional cell's three axes.", "known_errors": "Against measurements, the main method's activation energies with equilibrium vacancies, taken at a pure element's chemical potential or midway between the two and not at these records' narrower limits, were 51% off on average (2.25 eV, and at worst 101% too high, for Mo in MoSi₂) for 10 cases in TiC, ZrC, NbC, NiAl, MoSi₂, TiSi₂, CoSi₂ and TiN, and 9 were too high. That misses our mark for the values. The other functionals erred alike. The cell's size and the search's limits explain a part. The rest, which wasn't tested, is probably that real samples are off stoichiometry, and diffuse by clusters of defects or along boundaries. So diffusion in a real film may be many decades faster. The barrier wasn't checked apart from the other terms. In tests, a final mesh 1.6 times as dense moved 9 barriers by 0.01 eV on average (0.4% of their size, and 0.03 eV at most), and 21 vacancies' formation energies by 0.03 eV on average (1.4% of their size, and 0.13 eV at most). Cells of twice the size moved 14 barriers by 0.09 eV on average (3.0% of their size, and 0.39 eV at most), and 12 vacancies' formation energies by 0.07 eV on average (2.3% of their size, and 0.29 eV at most). VASP in our DFT code's place moved 7 barriers by 0.01 eV on average (0.3% of their size, and 0.02 eV at most), and 4 vacancies' formation energies by 0.01 eV on average (0.3% of their size, and 0.02 eV at most). The search can miss a lower path or form. Of 53 routes that a test searched again, twice as hard and with other potentials, 4 ended with a saddle or a resting form over 0.1 eV lower, and 2 with one that much higher, by up to 23% of the barrier. Binding energies are less sure in proportion. The denser mesh moved 7 of them by 0.03 eV on average (9% of their size, and 0.06 eV at most), and the larger cells moved 10 by 0.04 eV (10%, and 0.14 eV at most).", "doubts": ["Some of these results are doubtful; see the notes after them."], "host": {"name": "WSi₂", "structure": "tetragonal MoSi₂ type", "space_group": "I4/mmm (139)", "r²SCAN lattice constants, Å": [3.212, 3.212, 7.804], "r²SCAN bulk modulus, GPa": 234, "supercell": "192 sites, at least 15.03 Å from their images", "formation energy, eV per atom": {"r²SCAN": -0.31, "PBEsol": -0.45, "RPBE": -0.3, "optB86b-vdW": -0.31}, "r²SCAN mean Bader charges, e": {"W": 0.1, "Si": -0.05}, "r²SCAN chemical potentials, in eV from the pure elements'": {"Si-rich": {"W": -0.93}}}, "values": {"migration barrier, eV": {"r²SCAN": 1.27, "PBEsol": 1.08, "RPBE": 0.97, "optB86b-vdW": 1.0}, "vacancy's formation energy, eV": {"against pure Si": {"PBEsol": 2.3, "RPBE": 1.8, "optB86b-vdW": 1.94}, "Si-rich": {"PBEsol": 2.3, "RPBE": 1.8, "optB86b-vdW": 1.94}}, "activation energy with equilibrium vacancies, eV": {"Si-rich": {"PBEsol": 2.64, "RPBE": 2.11, "optB86b-vdW": 2.21}}, "binding energy of the lowest pair, eV": {"r²SCAN": 0.93, "PBEsol": 0.75, "RPBE": 0.66, "optB86b-vdW": 0.72}, "activation energy at a fixed concentration of vacancies, eV": {"r²SCAN": 0.34, "PBEsol": 0.33, "RPBE": 0.31, "optB86b-vdW": 0.27}, "r²SCAN binding energy of a pair 4.54 Å apart, partly with the quicker settings, eV": 0.01, "the path's highest hop that moves the guest": {"in which": "the guest moves 0.96 Å", "its top over the lowest pair, eV": {"r²SCAN": 0.68, "PBEsol": 0.58, "RPBE": 0.53, "optB86b-vdW": 0.56}}, "directions": "That barrier is for travel within the (0 0 1) plane or any equivalent. A vacancy that goes further than 4.7 Å from the guest wasn't tried, and might open more directions at that barrier.", "migration barrier in all three dimensions (an upper bound), eV": {"r²SCAN": 3.59, "PBEsol": 3.35, "RPBE": 3.15, "optB86b-vdW": 3.14}}, "rates": {"about": "Each is log₁₀ of a rate in s⁻¹, as ν exp(−E/kT) with that functional's energy. ν is 4.6 THz, the frequency in a sine-shaped well of the limiting hop's r²SCAN height, length and mass. That leaves out the entropy and the number of equivalent hops, which can add two or more decades, and an error of 0.1 eV is 0.75 decades at 400 °C.", "one pair's passages over the highest saddle": {"100 °C": {"r²SCAN": -4.4, "PBEsol": -2.0, "RPBE": -0.5, "optB86b-vdW": -0.8}, "400 °C": {"r²SCAN": 3.2, "PBEsol": 4.6, "RPBE": 5.4, "optB86b-vdW": 5.2}, "800 °C": {"r²SCAN": 6.7, "PBEsol": 7.6, "RPBE": 8.1, "optB86b-vdW": 8.0}}}, "the lowest form, in r²SCAN": {"form": "The guest is on a site of W, 0.42 Å from its centre. Empty or shared site: Si (2.9 Å from the guest). An atom of W (2.6 Å from the guest) stands on a site of Si.", "guest's nearest atoms' distances, Å": {"Si": [2.4, 2.43, 2.45, 2.52, 2.52, 2.67, 2.71, 2.8], "W": [2.62, 2.93]}, "guest's Bader charge, e": -1.8, "guest's Bader volume, Å³": 19.7, "guest's moment, μB": 0.0, "relaxation volume, Å³": 0.6}, "the highest saddle, in r²SCAN": {"on a hop in which": "an atom of Si moves 2.42 Å", "that atom's nearest atoms' distances, Å": {"W": [2.37, 2.42, 3.06], "Ir": [2.38], "Si": [2.59, 2.6, 2.69]}, "guest's nearest atoms' distances, Å": {"Si": [2.38, 2.52, 2.52, 2.56, 2.72], "W": [2.54, 2.73, 2.74, 2.74, 2.81]}, "guest's Bader charge, e": -1.35, "guest's Bader volume, Å³": 17.9, "guest's moment, μB": 0.0, "relaxation volume, Å³": 4.9}, "path": {"about": "Energies here are r²SCAN's with the quicker settings, over form A, which is the lowest with the final ones. These hops can be repeated without end, and each round advances the guest by 1.61 Å along [0 1 0] on average.", "forms": {"A": {"energy, eV": 0.0, "form": "The guest is on a site of W, 0.42 Å from its centre. Empty or shared site: Si (2.9 Å from the guest). An atom of W (2.6 Å from the guest) stands on a site of Si."}, "B": {"energy, eV": 0.23, "form": "The guest lies off the sites, 1.31 Å from the nearest. Empty sites: Si (1.3 Å from the guest), Si (1.3 Å from the guest)."}, "C": {"energy, eV": 0.39, "form": "The guest is on a site of Si, 0.37 Å from its centre. Empty site: Si (2.3 Å from the guest)."}, "D": {"energy, eV": 0.84, "form": "The guest is on a site of Si, 0.21 Å from its centre. Empty site: Si (3.0 Å from the guest)."}}, "hops": [{"from": "B", "to": "C", "in which": "the guest moves 0.96 Å", "top, eV": 0.58}, {"from": "C", "to": "D", "in which": "an atom of Si moves 2.42 Å"}, {"from": "D", "to": "C", "in which": "an atom of Si moves 2.42 Å"}, {"from": "C", "to": "B", "in which": "the guest moves 0.96 Å", "top, eV": 0.58}]}, "notes_on_the_results": {"doubts": ["A host atom's hop limits the path, and atoms can take wrong sites well under its top. Cycles with two host atoms on wrong sites weren't tried, so the barrier is an upper bound.", "The host's atoms are arranged otherwise in the lowest pair than round the lone vacancy. The other methods take r²SCAN's choice for each, which may itself make their binding energies differ."]}, "run_times": ["r²SCAN relaxation of the perfect supercell, in our DFT code (192 atoms): 130 s on 16 vCPUs (AMD EPYC).", "r²SCAN single points at the full cutoff, on the fine mesh with a search for lower electronic states, and on the coarse mesh, in our DFT code, 7 runs (191 to 192 atoms): 1,031 to 3,354 s each on 32 vCPUs (AMD EPYC, Intel Xeon).", "single points in PBEsol, RPBE, optB86b-vdW, in our DFT code, 4 runs (191 to 192 atoms): 429 to 2,055 s each on 8 vCPUs (AMD EPYC, AMD EPYC 9755, Intel Xeon).", "relaxations of a reference crystal or molecule in each functional, in our DFT code, 8 runs (1 to 8 atoms): 8 to 91 s each on 8 vCPUs (AMD EPYC).", "a search for forms and paths with the learned potential PET-OMat-S 1.0, which only proposes structures (191 atoms): 852 s on 8 vCPUs (AMD EPYC).", "a stretch of the search for the lowest path, which is many r²SCAN relaxations and elastic bands, in our DFT code, 3 runs (191 atoms): 1,629 to 3,141 s each on 16 vCPUs (AMD EPYC).", "a search for single sites' forms with the learned potential PET-OMat-S 1.0, which only proposes structures, 2 runs (191 to 192 atoms): 99 to 248 s each on 4 vCPUs (Intel Xeon).", "r²SCAN relaxations of one site, in our DFT code, 2 runs (191 to 192 atoms): 141 to 506 s each on 8 vCPUs (AMD EPYC)."]}